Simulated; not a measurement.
{"formula": "MgAg4", "space_group": "Immm", "property": "optical response and colour of a metal", "method": {"name": "r²SCAN", "program": "dft", "known_error": "In our tests on 21 metals, its reflectance near 633 nm missed the measured one by 4 percentage points in the median, but by 19 to 28 in copper, TiN and AuAl₂, and in an earlier test by 38 in VN."}, "notes": ["The spectrum is that of independent particles, without local fields or spin–orbit coupling. The free electrons' damping isn't calculated, but taken as 0.1 eV. The transitions between bands are smeared by 0.1 eV, and their lifetimes, which would smooth peaks and dips, are left out.", "A reflectance is a flat surface's at normal incidence, and the colour is that of its mirror reflection in daylight. They and ε are means over polarisations. The film is free-standing and has that mean ε, and the sunlight is AM1.5G. The sphere is far smaller than the wavelength, and a value for a range is a mean over photon energy.", "r²SCAN puts the filled d bands of Ag too high, so any transitions from them begin too low, in a true metal by some tenths of an eV.", "The lowest plasmon is taken as the first energy at which ε₁ rises through zero with an ε₂ under 2, or under 5 if that zero is sharp. The strongest peak of energy loss can lie far higher.", "The remaining notes are on the crystal's structure and ground state.", "Another structure of this formula, one from Alexandria in space group I4/m, lies 22 meV per atom below the crystal."], "structure": {"cell": {"a": 3.012, "b": 3.951, "c": 14.714}, "sites": [["Mg", "2a", 0, 0, 0], ["Ag", "4i", 0, 0, 0.2002], ["Ag", "4i", 0, 0, 0.4002]], "relaxed_in": "r²SCAN", "starting_structure": "a calculated one from the Alexandria database"}, "values": {"unscreened_plasma_energy_of_free_electrons_eV": 8.29, "least_unscreened_plasma_energy_over_polarisations_eV": 8.18, "polarisation_of_plasmon_and_onset": "none, as they are those of the mean ε", "lowest_plasmon_eV": 7.32, "interband_onset_eV": null, "reflectance_percent": {"450 nm": 78, "550 nm": 85, "633 nm": 91, "650 nm": 92}, "permittivity_at_633_nm": {"ε1": -17, "ε2": 3.7}, "interband_ε2": {"0.5 eV": 77, "0.75 eV": 32, "1 eV": 12, "1.25 eV": 7.0, "1.5 eV": 4.4, "2 eV": 2.9, "3 eV": 3.0, "5 eV": 3.4}, "plasmonic_quality_−ε1/ε2_at_633_nm": 4.7, "colour_CIELAB": {"L*": 94, "a*": 0, "b*": 6, "C*": 6}, "sunlight_absorbed_by_an_opaque_piece_percent": 12, "daylight_through_a_10_nm_film_percent": 46, "width_of_hyperbolic_range_eV": 0.0, "absorption_of_a_small_sphere_in_water_um2_per_um3": {"400 to 700 nm": 29, "700 to 1350 nm": 0.84}, "mean_interband_ε2_from_800_to_2500_nm": 23}, "ground_state": {"method": "r²SCAN", "program": "dft", "energy_above_hull_meV_per_atom": 23, "magnetic_order": "none"}, "notes_on_the_results": {"notes": ["The free electrons' plasma energy is 8.29 eV (8.4 along a, 8.2 along b and 8.2 along c). With the transitions between bands, the lowest plasmon lies at 7.32 eV, where the mean ε₁ rises through zero and ε₂, with the free electrons' part, is 1.7. By axis, the lowest plasmons are: 7.30 eV along a, 7.27 eV along b and 7.42 eV along c.", "Up to 8 eV, the mean ε₂ of the transitions between bands has local peaks of 3.6 at 2.2 eV and 4.1 at 4.1 eV. It is already over 1 at 0.3 eV, the lowest energy that is looked at, so no onset is given. A clear window, in which it stays under 1 just above the plasmon, is looked for only where the plasmon lies under 5 eV.", "At 633 nm, depending on the polarisation, it reflects 89% along a, 91% along b and 93% along c, a contrast of 4 points.", "Between 0.5 and 5 eV, a small sphere of it in water absorbs with its most prominent peak at 3.25 eV, where its cross-section for each volume is 127 μm² per μm³ and ε is −3.6 + 1.6i for the polarisation that absorbs most. The sphere's plasmon needs ε₁ near −3.5 and a small ε₂.", "From 7.27 eV to 7.41 eV, ε₁ is negative for one polarisation and positive for another. But to count as hyperbolic it has to be larger in size than ε₂ in both, and no such range is 0.05 eV wide. Within that stretch it comes nearest at 7.33 eV, where ε is 0.03 + 1.6i along a, 0.06 + 1.6i along b and −0.06 + 1.7i along c."]}, "run_times": {"this_property": ["r²SCAN single point with independent-particle optics (5 atoms, 640 k-points, 320-point k-mesh for the optics, 72 bands, k·p interpolation between the k-points): 71 s on 4 vCPUs (Intel Xeon)."]}}